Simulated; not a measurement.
{"formula": "Ag2AuZn6", "space_group": "C2/c", "property": "orbital make-up of the electronic states", "method": {"name": "r²SCAN, with Löwdin's projections of the states", "program": "our DFT code", "known_error": "In our tests on 61 crystals, our DFT code and VASP agreed within 0.05 eV on a centre and 1 point on a share nine times in ten, but another choice of orbitals often changes a share by 10 to 60% of itself, and typically moves a centre by 0.1 eV, or by 0.3 for an early metal's d and 0.7 for a metal's p."}, "notes": ["Our DFT code projects the states on free atoms' orbitals, made orthogonal by Löwdin's method, and our own script averages over energy, so counts and shares are approximate.", "A shell's centre is the mean energy of the middle 80% of its filled states, over all its element's atoms, and its marks are the means around their 10% and 90% points. Its count includes its share of the bonds, so a formally empty shell has one too.", "In our tests against measurement (in arXiv:1505.05245 and arXiv:2007.11150), r²SCAN put the d states of Zn and Cd 1.6 to 3.2 eV too high.", "Energies are from the Fermi level, and states are counted down to −12 eV, or −17 for Zn 3d. A shell may have gaps between its marks, so its centre is a mean and needn't be a level. Weight in a distant band can pull a mark far out, and the centre too.", "Densities of states are of both spins, and are converged to about 5%, except beside narrow peaks and in dips. Those at the Fermi level are averaged over about 0.1 eV, so beside a steep edge they take in its tail.", "These states are calculated without spin–orbit coupling, which would split Au 5d."], "caution": "Some of these results are doubtful; see the notes after them.", "values": {"filled_shells": {"Ag 4d": {"electrons_per_atom": 9.9, "centre_eV": -5.69, "lower_mark_eV": -7.2, "upper_mark_eV": -4.7}, "Au 5d": {"electrons_per_atom": 9.8, "centre_eV": -5.52, "lower_mark_eV": -7.6, "upper_mark_eV": -4.3}, "Zn 3d": {"electrons_per_atom": 10.0, "centre_eV": -8.03, "lower_mark_eV": -8.5, "upper_mark_eV": -7.3}}, "states_at_the_fermi_level_per_eV_per_atom": 0.25, "mean_states_per_eV_per_atom_in_ranges_from_the_fermi_level": {"−1.5 to 0 eV": 0.24, "−0.3 to 0 eV": 0.24, "0 to 0.3 eV": 0.26, "0 to 1.5 eV": 0.27}, "shares_at_the_fermi_level_percent": {"Ag 4d": 4, "Au 5d": 3, "Zn 3d": 1, "the rest": 92}, "states_at_the_fermi_level_per_eV_per_atom_of_its_element": {"Ag 4d": 0.04, "Au 5d": 0.06, "Zn 3d": 0.006}}, "structure": {"cell": {"a": 12.584, "b": 9.282, "c": 4.741, "beta": 97.59}, "sites": [["Ag", "8f", 0.1713, 0.1258, 0.0788], ["Au", "4e", 0, 0.3599, 0.25], ["Zn", "8f", 0.0567, 0.1207, 0.5365], ["Zn", "8f", 0.1078, 0.3801, 0.801], ["Zn", "8f", 0.2188, 0.3738, 0.3726]], "relaxed_in": "r²SCAN", "starting_structure": "a calculated one from the Alexandria database"}, "ground_state": {"method": "r²SCAN", "program": "our DFT code", "energy_above_hull_meV_per_atom": 69, "magnetic_order": "none"}, "notes_on_the_results": {"notes": ["Within 1.5 eV of the Fermi level the density of states, per eV and atom and averaged over about 0.1 eV, is highest (0.29) at +0.85 eV. Within 1.5 eV of the Fermi level it is lowest (0.22) at −0.80 eV.", "The rest of the states lies in shells that aren't named, such as most elements' outer s, or in no orbital, as between the atoms. At the Fermi level it is so large that the named shells are a poor description. Most metals' empty p shells aren't projected on, so their neighbours' counts and shares take in part of that weight."]}, "run_times": {"this_property": ["Our DFT code, r²SCAN single point with density of states (18 atoms, 200 k-points, 1,134-point k-mesh for the density of states): 2.0 min on 16 vCPUs (Intel Xeon)."]}}